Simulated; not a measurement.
{"formula": "Y2AgAu3Al4", "space_group": "P-4m2", "property": "Mössbauer parameters", "of": {"nucleus": "197Au"}, "method": {"name": "r²SCAN", "program": "dft", "known_error": "Those of linear gold(I) were 11 to 38% too small, and those of square-planar gold(III) up to 1.9 mm/s off, most of all where the measured one is near zero."}, "notes": ["Spin–orbit coupling is left out, which can move the gradients at and beside Au. In our tests it moved some heavy elements' by next to nothing, and Bi's in Bi₂Se₃ by over half.", "The line was fitted to shifts from −1.47 to +2.45 mm/s, so one outside that range may be further off."], "structure": {"cell": {"a": 4.289, "c": 10.596}, "sites": [["Y", "2g", 0, 0.5, 0.2508], ["Ag", "1a", 0, 0, 0], ["Au", "1b", 0.5, 0.5, 0], ["Au", "2g", 0, 0.5, 0.6336], ["Al", "1c", 0.5, 0.5, 0.5], ["Al", "1d", 0, 0, 0.5], ["Al", "2g", 0, 0.5, 0.8659]], "relaxed_in": "r²SCAN", "starting_structure": "a calculated one from the Alexandria database"}, "values": {"sites": {"Au1": {"isomer_shift_mm_per_s": null, "quadrupole_splitting_mm_per_s": -1.06, "Vzz_1e21_V_per_m2": -10.0, "asymmetry": 0, "Vzz_axis": "along c"}, "Au2": {"isomer_shift_mm_per_s": null, "quadrupole_splitting_mm_per_s": 0.84, "Vzz_1e21_V_per_m2": 7.9, "asymmetry": 0.04, "Vzz_axis": "along c (towards a neighbouring Al)"}}}, "ground_state": {"method": "r²SCAN", "program": "dft", "energy_above_hull_meV_per_atom": 0, "magnetic_order": "none"}, "notes_on_the_results": {"notes": ["The parameters are for atoms at rest. Velocities are for the γ ray of 77.3 keV. The splitting has the sign of eQVzz, for the ground level's tabulated quadrupole moment Q of +547 mb (Stone, IAEA, INDC(NDS)-0833, 2021). A site's number counts its element's sites in the structure's order.", "At Au1 the isomer shift comes out as +4.12 mm/s.", "At Au2 the isomer shift comes out as +5.55 mm/s.", "By Löwdin's projections in the DFT code, Au1's d orbitals hold 9.59 electrons, and dxy + dx²−y² − (dxz + dyz)/2 − dz² is +0.02, with z along the axis of Vzz; Au2's d orbitals hold 9.53 electrons, and dxy + dx²−y² − (dxz + dyz)/2 − dz² is +0.01, with z along the axis of Vzz. These counts move charge from anions to cations, so they compare only between sites with like neighbours, and to about 0.03 electron. A positive imbalance makes Vzz more positive, but uneven p orbitals, which aren't counted, often outweigh it.", "The isomer shift is against a source in Pt, from the density at the nucleus by a straight line that is fitted to the measured shifts of 12 sites. It misses those by nearly a fifth of their range, so the shift isn't given as a value."]}, "run_times": {"this_property": ["r²SCAN single point with electric field gradients (10 atoms, 1,960 k-points): 2.5 min on 4 vCPUs (Intel Xeon).", "r²SCAN single point with electric field gradients on a coarser k-mesh as a check (10 atoms, 968 k-points): 32 s on 4 vCPUs (Intel Xeon).", "r²SCAN single point (10 atoms, 432 k-points): 20 s on 4 vCPUs (AMD EPYC).", "Together these used 14 vCPU-minutes."]}}